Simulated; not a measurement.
{"formula": "La2Si2O7", "space_group": "P1", "property": "point defect", "of": {"defect": "Al on Si's site", "site": ["Si", "1a", 0.5766, 0.4371, 0.3561]}, "method": {"name": "HSE06 supercell at one k-point, with the atoms held where r²SCAN left them after a search in PBEsol, and corrected for its size", "program": "VASP 6.6.1, with our DFT code for the band gap and the permittivities, and pydefect 0.10.1 for the correction", "known_error": "Only two deep acceptors' levels were checked, which were 0.06 and 0.13 eV deeper than measured; it binds localised holes less deeply than our study in r²SCAN, by up to 2 eV in the widest gaps."}, "notes": ["This Al has no valence electron left to give once the defect's charge is −1, so at +1 the further holes are on the host's atoms. Only the nearest neighbours are listed, so longer bonds may be left out.", "The remaining notes are on the crystal's structure and ground state.", "The gap in r²SCAN is typically 20 to 30% too narrow, by our tests."], "caution": "Some of these results are doubtful; see the notes after them.", "structure": {"cell": {"a": 6.768, "b": 6.952, "c": 6.988, "alpha": 63.68, "beta": 88.03, "gamma": 88.82}, "sites": [["La", "1a", 0, 0, 0], ["La", "1a", 0.0624, 0.5271, 0.481], ["La", "1a", 0.3081, 0.003, 0.4921], ["La", "1a", 0.5745, 0.4412, 0.8538], ["Si", "1a", 0.1111, 0.4818, 0.9661], ["Si", "1a", 0.4614, 0.8725, 0.0539], ["Si", "1a", 0.5766, 0.4371, 0.3561], ["Si", "1a", 0.8082, 0.0183, 0.497], ["O", "1a", 0.0267, 0.6077, 0.0987], ["O", "1a", 0.2397, 0.6227, 0.7421], ["O", "1a", 0.2565, 0.2794, 0.0967], ["O", "1a", 0.3138, 0.9631, 0.857], ["O", "1a", 0.3205, 0.8202, 0.2652], ["O", "1a", 0.3667, 0.3552, 0.4779], ["O", "1a", 0.5556, 0.6257, 0.107], ["O", "1a", 0.6385, 0.0407, 0.01], ["O", "1a", 0.6437, 0.8488, 0.6441], ["O", "1a", 0.6755, 0.2317, 0.3233], ["O", "1a", 0.7085, 0.5079, 0.4982], ["O", "1a", 0.9316, 0.3906, 0.874], ["O", "1a", 0.9541, 0.9165, 0.3747], ["O", "1a", 0.9636, 0.1155, 0.6073]], "relaxed_in": "r²SCAN", "starting_structure": "a guess, made by putting other elements into another crystal's structure, and relaxing or resizing it with learned potentials"}, "values": {"host_band_gap_eV": 6.16, "stable_charges": null, "transition_levels": [{"charges": "+2/+1", "above_valence_band_eV": null, "below_conduction_band_eV": null}, {"charges": "+1/-1", "above_valence_band_eV": null, "below_conduction_band_eV": null}]}, "ground_state": {"method": "r²SCAN", "program": "our DFT code", "energy_above_hull_meV_per_atom": 18, "magnetic_order": "none"}, "notes_on_the_results": {"notes": ["Charges from +3 to −1 were calculated, in a supercell of 66 atoms whose images lie 9.6 Å apart. There, at one mean-value k-point, away from Γ, VASP relaxed 17 defect structures with PBEsol, and then, with r²SCAN, the best at each charge that the defect held. A relaxation stops, often at its first step in the second functional, once it is predicted to gain under 4 meV more in the first or 8 meV in the second, and that gain is counted. One that runs out of steps may have up to 50 meV left. The size correction (after Kumagai and Oba) uses a static permittivity of 11.5 to 14.9 by axis. Of three sites it is on the one that is lowest at a charge of −1, by 0.09 and 0.37 eV in PBEsol. Its other charges were started only there, and on another site its levels may differ. Of the four sites that Si has, only three were calculated.", "VASP then ran HSE06 on five of the defect's structures and on the perfect cell, with the atoms held. Those are the states that were stable in r²SCAN or might become so, and the hybrid hasn't tested any other charge. The valence-band top is the perfect cell's highest level, moved by r²SCAN's step from its k-point to the true top, and the gap of 6.2 eV is HSE06's by our DFT code.", "The study in r²SCAN has these doubts. The closed shell at a charge of +1 came out unstable beside a stable open one, from whose structure it wasn't started. So a lower form or spin of it may have been missed, and its energy and levels aren't settled. By this method a hole also traps itself in the perfect crystal, by 1.00 eV, so no more than the rest of its depth binds it to the defect. The hybrid ran only on its structures, so a level beside a charge of +1 isn't settled here either.", "As the Fermi level rises through the gap, the defect's charge seems to go from +2 to +1, then −1. (+2/+1) isn't settled, and came out 0.54 eV above the valence-band top and 5.62 eV below the conduction-band bottom. (+1/−1) isn't settled, and came out 0.89 eV above the valence-band top and 5.27 eV below the conduction-band bottom. It takes more than one electron at once (negative U), and there the charge 0 lies 0.18 eV higher.", "Counting from the valence-band top, the study from r²SCAN's energies, in the same gap, has (+2/0) unsettled at 0.51 eV; (0/−1) at 1.32 eV. That study's energy at a charge of 0 isn't plain r²SCAN's, whose self-interaction tends to spread a carrier. The trapped hole's energy is taken from its orbital, as calculated in the same structure without that carrier. Not all of that study's levels are settled.", "At a charge of −1, it has 4 O at 1.71 to 1.78 Å, where Si had 4 O at 1.59 to 1.67 Å. At a charge of +1, it has 5 O at 1.75 to 1.93 Å, where Si had 4 O at 1.59 to 1.67 Å, and lies 0.6 Å off the site, and 2 O atoms have moved 0.8 to 1.0 Å off their sites, and two O have formed a bond of 1.53 Å. At a charge of +2, with one unpaired electron and 92% of the atoms' spin on two O, it has 6 O at 1.77 to 2.10 Å, where Si had 4 O at 1.59 to 1.67 Å, and lies 0.7 Å off the site, and 2 O atoms have moved 1.1 Å off their sites, and two O have formed a bond of 1.39 Å.", "At a charge of +2, HSE06 leaves a force of 1.7 eV/Å, net of any in the perfect cell, on an atom, so that state might gain up to some tenths of an eV by relaxing. With self-interaction taken out, the study in r²SCAN traps a hole 1.32 eV from the valence-band top, at a charge of 0. Methods can differ by half an eV or more on such a carrier, even on one structure.", "Much of the conduction-band bottom lies on La, whose 4f levels r²SCAN misplaces, so the defect's levels are less sure than usual.", "HSE06 often makes so wide a gap too narrow, by a few tenths of an eV or, in the widest, by over 2 eV, so levels may lie further from one edge or both than is given, and one just inside the true gap may be missed.", "The remaining notes are on the crystal's structure and ground state.", "The crystal lies 18 meV per atom above another structure of this formula, in space group P4_1."]}, "run_times": {"this_property": ["Our DFT code, r²SCAN single point (22 atoms, 36 k-points): 34 s on 4 vCPUs (Intel Xeon).", "Our DFT code, HSE06 single point with band energies (22 atoms, 3×3×3 k-mesh, bands at 2 k-points): 97 s on 16 vCPUs (AMD EPYC).", "Our DFT code, r²SCAN single point with band energies (22 atoms, 72 k-points, bands at 4 k-points): 18 s on 16 vCPUs (Intel Xeon).", "Our DFT code, r²SCAN DFPT Γ-point phonons, permittivity and Born charges with their ground state (22 atoms, 36 k-points, further k-points of its own for the field's response): 75 s on 16 vCPUs (AMD EPYC).", "pydefect, finite-size charge corrections, 29 runs: 2 to 3 s each on 4 vCPUs, summing to 69 s.", "Its runs, timed or not, include those on the perfect crystal, and the semilocal search for the defect's structures."]}}